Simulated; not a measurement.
{"material": "amorphous In₅₂Zn₄₈ oxide", "family": "amorphous oxide semiconductors", "design": {"base": "In", "second": "Zn", "second_percent": 48, "third": null, "third_percent": 0, "fourth": null, "fourth_percent": 0}, "nominal_atomic_percent": {"In": 23.01, "O": 55.75, "Zn": 21.24}, "method": "One cell of this glass, which learned potentials quenched from the melt and DFT then relaxed. One cell's values scatter about the glass's. Springs kept the hot anions from pairing. So fast a quench leaves more disorder than a real glass has, and the composition may really crystallise or unmix. VASP then calculated the cells in r²SCAN+rVV10 at one k-point, without spin. A cell counts as relaxed if no force is over 0.15 eV/Å. A learned potential proposes how the ions follow a strain or a field, and directions in which it slides are pinned. That can leave one cell's modulus a fifth too high. The moduli are Voigt's averages, an upper bound. Neighbours are counted within 1.32 times the cation's usual distance to its three nearest anions, and their means are over the cations. The mean bond length averages each kind of bond's median. The formation energy is from the elements' crystals and molecules, whose runs had their own cutoff and k-meshes, with no correction. The electrons' responses are plain r²SCAN's. ε∞ is from our DFT code, by perturbation theory on a 3×3×3 mesh, with the cells as VASP had relaxed them. The ions' part of κ is VASP's, with Born charges from a finite field at one k-point. The spectrum is VASP's, of independent electrons on a 3×3×3 mesh, with the empty bands raised by HSE06's shift. Tauc's line is fitted where α is 30,000 to 200,000 per cm, and no gap is given where it ends well below the cells' lowest transitions. The index is at 633 nm, from our DFT code's ε∞, with that spectrum's dispersion.", "check_against_measurements": {"summary": "Against measurements on dense films and bulk glasses of oxides and oxynitrides, this method's mean error, and its root-mean-square error in a change, were: density 1% low and 5% (45 cases); Young's modulus 18% low and 21% (29 cases); index 1% high and 3% (34 cases); dielectric constant κ 3% low and 37% (76 cases); Tauc gap 13% low and 23% (31 cases, and 1 with no value). Over amorphous materials of all sorts, they were 1% high and 2% for 50 bond lengths, and 1% high and 13% for 53 coordination numbers. No formation energy or thermal conductivity was compared. Those cases had ε∞ from VASP's finite field at one k-point, so the index and κ with our DFT code's ε∞ haven't been compared with measurements.", "properties": {"density": {"bar": "met", "least_change_taken_as_resolved": "12%"}, "Young's modulus": {"bar": "missed, with an error in a change of 21% (23% among films), against a bar of 11% and 64% for predicting no change", "least_change_taken_as_resolved": "26%"}, "refractive index": {"bar": "missed, with an error in a change of 4.1% among films, against a bar of 3.5% and 19% for predicting no change", "least_change_taken_as_resolved": "7%"}, "dielectric constant κ": {"bar": "missed, with an error in a change of 37% (45% among films), against a bar of 15% and 90% for predicting no change", "least_change_taken_as_resolved": "57%"}, "mean bond length": {"bar": "missed, with an error in a change of 2.7% among films, against a bar of 2% and 22% for predicting no change", "least_change_taken_as_resolved": "4%"}, "mean coordination number": {"bar": "missed, with an error in a change of 13% (15% among films), against a bar of 10% and 69% for predicting no change", "least_change_taken_as_resolved": "17%"}}}, "atoms_in_the_cell": {"In": 22, "O": 54, "Zn": 21}, "density_g_per_cm3": 6.283, "youngs_modulus_gpa": 94.559, "mean_coordination": 4.744, "mean_bond_length_angstrom": 2.081, "formation_energy_ev_per_atom": -1.662, "static_dielectric_constant": 15.337, "refractive_index": 2.272, "bulk_modulus_gpa": 95.751, "shear_modulus_gpa": 35.405, "electronic_dielectric_constant": 4.579, "hse06_gap_between_levels_at_gamma_ev": 2.02, "failures": [], "structure_from_the_learned_potential": {"cubic_cell_side_angstrom": 10.834, "positions_angstrom": {"In": [[3.908, 10.515, 6.693], [6.843, 0.362, 7.615], [10.544, 3.517, 4.906], [0.669, 10.479, 6.087], [7.837, 9.047, 0.166], [2.351, 4.898, 10.235], [4.558, 3.02, 7.61], [5.046, 6.731, 6.967], [7.489, 3.605, 9.742], [8.511, 0.17, 4.894], [8.089, 6.239, 5.098], [9.511, 8.644, 3.078], [2.505, 7.984, 4.043], [8.814, 0.973, 1.626], [1.995, 7.985, 8.476], [10.789, 3.324, 0.807], [0.027, 5.907, 2.531], [3.389, 8.093, 1.041], [2.098, 5.129, 6.425], [0.792, 10.222, 0.482], [1.697, 1.585, 8.976], [9.457, 9.331, 8.25]], "O": [[0.681, 1.709, 5.335], [2.141, 9.392, 2.167], [8.035, 1.972, 8.418], [8.503, 4.096, 5.332], [2.942, 3.297, 8.881], [6.62, 7.503, 0.737], [6.539, 2.351, 2.929], [6.176, 6.894, 8.7], [9.175, 1.653, 3.586], [2.113, 3.681, 1.142], [10.09, 4.024, 2.818], [4.118, 1.881, 5.83], [0.13, 1.271, 1.43], [6.074, 6.999, 5.208], [4.905, 0.923, 8.374], [1.548, 5.898, 8.518], [7.312, 9.646, 8.922], [4.436, 7.903, 3.146], [8.877, 4.997, 9.105], [10.573, 10.095, 4.185], [10.571, 10.792, 9.482], [2.375, 1.467, 3.113], [1.383, 8.306, 10.474], [4.094, 4.936, 6.654], [7.098, 1.504, 5.816], [1.882, 7.077, 5.777], [0.375, 5.382, 0.31], [5.105, 10.78, 3.559], [7.337, 5.475, 3.259], [1.804, 4.143, 4.505], [4.545, 4.596, 2.901], [2.418, 0.648, 10.672], [7.739, 9.367, 3.874], [6.347, 3.958, 7.956], [9.148, 7.888, 9.696], [7.178, 0.081, 0.778], [9.62, 9.762, 1.286], [0.402, 8.671, 7.313], [4.756, 1.862, 0.767], [3.909, 8.382, 7.784], [4.534, 9.389, 10.631], [9.363, 10.738, 6.751], [3.724, 6.378, 10.714], [0.203, 2.952, 9.43], [8.833, 2.593, 0.264], [0.048, 4.826, 6.557], [1.973, 6.556, 2.578], [10.019, 6.929, 4.267], [6.536, 4.655, 0.425], [5.798, 9.83, 6.261], [2.082, 0.193, 7.556], [2.594, 9.864, 5.086], [9.419, 7.076, 1.576], [8.833, 7.211, 6.794]], "Zn": [[5.487, 8.723, 9.128], [5.608, 1.641, 4.534], [2.554, 2.352, 4.833], [5.851, 9.046, 4.372], [7.684, 6.093, 1.485], [2.693, 4.69, 2.796], [5.5, 3.5, 1.674], [10.725, 7.065, 6.163], [3.218, 10.597, 3.301], [8.108, 6.609, 8.49], [5.607, 6.209, 10.482], [7.975, 3.524, 3.451], [2.87, 1.921, 1.304], [4.407, 0.446, 10.241], [7.698, 3.152, 6.789], [5.391, 6.166, 3.481], [5.79, 0.636, 1.917], [10.623, 4.674, 8.484], [0.431, 0.97, 3.372], [9.567, 1.549, 9.432], [10.572, 7.127, 10.689]]}}, "structure_relaxed_by_dft": {"cubic_cell_side_angstrom": 10.797, "positions_angstrom": {"In": [[3.914, 10.475, 6.658], [6.847, 0.356, 7.581], [10.493, 3.495, 4.889], [0.668, 10.443, 6.078], [7.815, 9.017, 0.171], [2.337, 4.878, 10.188], [4.557, 3.007, 7.574], [5.008, 6.714, 6.936], [7.451, 3.576, 9.719], [8.46, 0.177, 4.879], [8.062, 6.249, 5.088], [9.494, 8.614, 3.072], [2.481, 7.957, 4.039], [8.765, 0.987, 1.645], [1.999, 7.985, 8.442], [10.749, 3.307, 0.795], [0.034, 5.883, 2.524], [3.364, 8.056, 1.048], [2.097, 5.088, 6.422], [0.782, 10.183, 0.477], [1.679, 1.572, 8.922], [9.402, 9.256, 8.196]], "O": [[0.687, 1.708, 5.37], [2.102, 9.362, 2.166], [8.006, 1.972, 8.385], [8.472, 4.11, 5.316], [2.913, 3.296, 8.808], [6.593, 7.483, 0.746], [6.562, 2.322, 2.895], [6.133, 6.868, 8.667], [9.178, 1.659, 3.605], [2.112, 3.664, 1.127], [10.033, 4.009, 2.802], [4.107, 1.862, 5.805], [0.129, 1.27, 1.424], [6.048, 6.984, 5.189], [4.903, 0.924, 8.334], [1.548, 5.893, 8.482], [7.283, 9.606, 8.895], [4.412, 7.874, 3.124], [8.841, 4.975, 9.109], [10.54, 10.06, 4.185], [10.531, 10.728, 9.434], [2.362, 1.479, 3.11], [1.39, 8.275, 10.442], [4.096, 4.903, 6.606], [7.063, 1.524, 5.793], [1.942, 7.043, 5.787], [0.372, 5.354, 0.307], [5.081, 10.742, 3.537], [7.324, 5.485, 3.248], [1.775, 4.135, 4.482], [4.54, 4.556, 2.91], [2.401, 0.642, 10.622], [7.712, 9.333, 3.844], [6.321, 3.969, 7.947], [9.108, 7.848, 9.67], [7.152, 0.087, 0.753], [9.583, 9.742, 1.29], [0.399, 8.634, 7.275], [4.738, 1.858, 0.752], [3.91, 8.381, 7.751], [4.507, 9.354, 10.614], [9.301, 10.703, 6.738], [3.703, 6.348, 10.678], [0.197, 2.937, 9.389], [8.793, 2.582, 0.268], [0.038, 4.821, 6.531], [1.977, 6.533, 2.563], [10.009, 6.904, 4.268], [6.527, 4.643, 0.436], [5.809, 9.802, 6.222], [2.091, 0.141, 7.554], [2.584, 9.832, 5.072], [9.397, 7.061, 1.574], [8.791, 7.219, 6.789]], "Zn": [[5.469, 8.701, 9.104], [5.591, 1.641, 4.498], [2.544, 2.354, 4.83], [5.826, 8.997, 4.339], [7.681, 6.061, 1.456], [2.688, 4.657, 2.784], [5.485, 3.477, 1.663], [10.707, 7.022, 6.158], [3.197, 10.566, 3.284], [8.055, 6.57, 8.475], [5.584, 6.188, 10.453], [7.953, 3.548, 3.424], [2.851, 1.899, 1.293], [4.385, 0.439, 10.186], [7.676, 3.165, 6.769], [5.378, 6.144, 3.466], [5.76, 0.612, 1.892], [10.573, 4.665, 8.456], [0.431, 0.965, 3.365], [9.526, 1.52, 9.4], [10.545, 7.095, 10.639]]}}, "run_times": ["melt and quench on the learned potential PET-MAD-S 1.6, 6 runs (97 to 104 atoms): 8,099 to 9,887 s each on 4 vCPUs (AMD EPYC).", "r²SCAN response to a field in our DFT code, 4 runs (97 to 104 atoms): 29 to 34 s each on one H100."]}